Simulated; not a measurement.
{"formula": "TbTmGeI2", "space_group": "P3m1", "property": "effective masses", "method": {"name": "r²SCAN+rVV10 without spin–orbit coupling or phonons, as the bare bands' conductivity masses, averaged over each edge's carriers at 300 K", "program": "Our DFT code and BoltzTraP2 26.3.1", "known_error": "We have no test with 4f electrons in the core, and in our tests on two lead chalcogenides, of whose gaps spin–orbit coupling takes much, masses without it were about four times the measured ones or more."}, "notes": ["A carrier's mass is the harmonic mean over directions.", "The distance to the next band is the least at one k-point, among the states within 0.1 eV of the edge.", "Real 4f levels, which are left out, can lie within the gap, and then take the place of a band edge.", "Spin–orbit coupling splits a degenerate valence top, and can make the holes' density-of-states mass lighter.", "The remaining notes are on the crystal's structure and ground state.", "Tb and Tm are calculated as trivalent, with their 4f electrons held in the core, so those moments and levels are left out. Their PAW files are pslibrary's, regenerated with an added f projector that was set by agreement with VASP.", "Tm's empty 4f level may really lie below the conduction band, and narrow the gap. Tm is really divalent in salts such as its diiodide, but is held trivalent here. So this crystal may really lie above a mixture that holds Tm²⁺.", "With spin–orbit coupling a gap in r²SCAN+rVV10 is usually too narrow, so it needn't be nearer the real one than the gap without.", "The ground state's values with spin–orbit coupling are our DFT code's without it, plus the changes that VASP finds in r²SCAN, since our DFT code can't add it with our PAW files that hold 4f electrons in the core."], "caution": "Some of these results are doubtful; see the notes after them.", "structure": {"cell": {"a": 4.183, "c": 10.535}, "sites": [["Tb", "1a", 0, 0, 0], ["Tm", "1b", "1/3", "2/3", 0.2913], ["Ge", "1c", "2/3", "1/3", 0.1485], ["I", "1a", 0, 0, 0.4772], ["I", "1b", "1/3", "2/3", 0.8082]], "relaxed_in": "r²SCAN+rVV10", "starting_structure": "a calculated one from the Open Quantum Materials Database"}, "values": {"electron_mass_mₑ": 0.32, "electron_masses_by_direction_mₑ": {"in the ab plane": 0.23, "along c": 1.3}, "electron_density_of_states_mass_mₑ": 1.1, "effective_density_of_conduction_states_at_300_K_per_cm3": 2.9e+19, "conduction_bottom_at": "M", "distance_to_the_next_conduction_band_eV": 2.54, "hole_mass_mₑ": 0.89, "hole_masses_by_direction_mₑ": {"in the ab plane": 0.61, "along c": 8.8}, "hole_density_of_states_mass_mₑ": 1.8, "effective_density_of_valence_states_at_300_K_per_cm3": 6.3e+19, "valence_top_at": "Γ", "distance_to_the_next_valence_band_eV": 0.0}, "ground_state": {"method": "r²SCAN+rVV10", "program": "our DFT code", "energy_above_hull_meV_per_atom": 3, "magnetic_order_without_4f_moments": "none"}, "notes_on_the_results": {"notes": ["Spin–orbit coupling, which is left out, takes much of r²SCAN+rVV10's gap, so the real masses may be far from these, and even several times lighter.", "Two bands meet at the valence top, to within 5 meV.", "Spin–orbit coupling, which is left out, may take much of so narrow a gap or invert it, which would make these masses false.", "The remaining notes are on the crystal's structure and ground state.", "The ground state's band edges weren't searched for again with spin–orbit coupling, so its gap with that may be too wide.", "In r²SCAN+rVV10, a gap as narrow as this crystal's is often half the real one, or less."]}, "run_times": {"this_property": ["Our DFT code, r²SCAN+rVV10 single point with band energies, 2 runs (5 atoms, 144 k-points): 19 s (bands at 50 k-points) and 34 s (bands at 169 k-points) on 4 vCPUs (Intel Xeon).", "Our DFT code, r²SCAN+rVV10 single point with band energies, 4 runs (5 atoms, 144 k-points): from 8 s (bands at 248 k-points) to 36 s (bands at 320 k-points) on 16 vCPUs, summing to 73 s.", "BoltzTraP2, band interpolation and Boltzmann transport (5 atoms, 3 bands, 682 irreducible k-points): 45 s on 4 vCPUs (AMD EPYC).", "Together these used 26 vCPU-minutes."]}}